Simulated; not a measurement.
{"material": "amorphous SiO₂/largely crystalline HfO₂ with an oxide layer of 75% Ta and 25% P", "family": "dipole layers between amorphous silica and largely crystalline hafnia", "design": {"dopant": "Ta", "codopant": "P", "share": 25}, "added_cations_1e14_per_cm2": {"P": 1.81, "Ta": 5.44}, "method": "Learned potentials made this structure. NEP89 quenched the two films, and PET-MAD relaxed them, and then, with every mass set to 25 u, melted the middle of the stack at 5000 K, held it at 3200 K for 4.5 ps, cooled it to 1400 K in 9 ps and then to 100 K, and relaxed it. r²SCAN at 500 eV (PAW, Γ point, dipole correction) then relaxed it for up to 12 steps, towards 0.12 eV/Å. Atoms tagged 0 stayed where the potentials put them, and those tagged 2 moved as one body. The undoped stacks' and crystalline oxides' values were calculated beforehand in the DFT code, with the same PAW files. A threshold shift is the vacuum step of a blank, which is the same stack with a layer of HfO₂, less this stack's. In trials with P alone, no chain of bonds joined the silica to the hafnia in 3 of 16 cells. The shift of such a cell is that of two separate faces with the oxide between them, and not of a bonded gate stack.", "check_against_measurements": "This method missed its check: for six elements, differences between mean shifts were 0.32 V off, where 0.25 was allowed and predicting no change gives 0.44. That supports a large change's direction, and not its size. The other quantities are unchecked.", "limits": "There is no silicon channel, gate metal or fixed charge, and the layer was put at the interface by hand. The potentials have no explicit long-range electrostatics. PET-MAD's energies favour large dipoles more than r²SCAN's do, so it probably exaggerates differences between layers. The slab's free faces can set its gap. The melt's height is fixed by an assumed volume for each oxide, which the added thickness mostly repeats.", "note": "This is one small glass. Its step scatters from glass to glass by 0.6 to 1.2 V, depending on the layer, so only the mean of many is a prediction. A state's shares are as the DFT code divides it among the atoms, and another division would give other shares.", "zero_of_the_shifts": "The blank only adds HfO₂ to HfO₂, which should shift nothing, yet its vacuum step lies 0.26 ± 0.05 V from that of the stack with no layer, for an unknown cause. So the zero of these shifts is unsure by about that much, and those from the blank were mostly more negative than the measured ones. This layer's mean shift is negative from the blank and positive from the stack with no layer, so the calculation doesn't show which way it moves a threshold.", "threshold_shift_of_all_cells_V": {"mean": -0.209, "standard_error": 0.077, "cells": 125, "mean_from_the_stack_with_no_layer": 0.042}, "r2SCAN": {"vacuum_step_hafnia_less_silica_eV": -1.772, "slab_gap_eV": 3.596, "highest_filled_state_shares": {"O": 0.94, "Si": 0.0, "Hf": 0.06, "Ta": 0.0, "P": 0.0}, "lowest_empty_state_shares": {"O": 0.34, "Si": 0.0, "Hf": 0.12, "Ta": 0.54, "P": 0.0}, "threshold_shift_V": 0.601, "largest_force_left_eV_per_angstrom": 0.112, "dopants": {"P": {"effective_coordination_number": 3.94, "oxygen_bond_angstrom": 1.536, "share_of_its_oxygens_on_Si": 0.12, "share_of_its_oxygens_on_Hf": 0.75}, "Ta": {"effective_coordination_number": 4.82, "oxygen_bond_angstrom": 1.919, "share_of_its_oxygens_on_Si": 0.08, "share_of_its_oxygens_on_Hf": 0.71}}, "Si_O_Si_bridges": 46, "oxygens_on_one_Si": 4, "O_O_bonds": 0}, "structure_from_the_learned_potentials": {"cell_angstrom": [10.5, 10.5, 30.0], "elements": "O O O O O Si Si O O O O O O O Si O O Si O O O Si Si Si Si O O Si O O O Si O Si O O O O O O O Si O O O Si O Si O O Si Si O O Si O Si O O Si Si O O O Si O Si O O Si O Si Hf Hf Hf Hf Hf O O O O Hf O O Hf O Hf Hf Hf O O O O Hf O Hf O O O O O O O O O O O O O O O Hf Hf O Hf O Hf O O O Hf O Hf O O O O Hf O Hf O Hf Hf Hf O O O O O O O O O Hf O Ta O O Ta O O P O O O Ta O O Ta O O O O O O Ta Ta P O O O O", "tags": "1110111100111110000111101000101100000110110110000100000100101100011000012121212121222121221112221112222122112112122122121111221111112122122122111111111111111111111111111111", "positions_angstrom": [[3.834, 9.022, 12.744], [2.282, 7.954, 10.719], [2.196, 4.727, 10.123], [6.349, 4.383, 5.826], [6.928, 9.018, 9.289], [3.195, 7.648, 12.028], [1.799, 3.812, 11.399], [4.548, 7.014, 11.388], [3.03, 7.819, 6.178], [0.044, 4.913, 8.556], [10.411, 0.196, 10.118], [8.113, 3.617, 12.157], [8.173, 10.207, 11.393], [6.27, 5.21, 11.612], [3.027, 1.315, 10.937], [4.617, 9.996, 6.346], [5.6, 1.878, 5.832], [1.66, 4.864, 8.612], [2.139, 3.711, 7.58], [2.998, 3.924, 12.495], [7.182, 7.722, 11.52], [6.614, 3.656, 11.576], [2.48, 9.011, 9.503], [7.954, 4.515, 6.09], [6.052, 6.645, 10.982], [3.749, 8.804, 8.527], [10.024, 2.492, 7.512], [2.183, 3.877, 5.959], [6.482, 2.98, 10.092], [4.959, 3.397, 7.905], [10.441, 9.805, 12.724], [9.519, 3.184, 11.527], [3.728, 3.622, 5.529], [8.817, 10.15, 6.226], [9.662, 0.844, 5.494], [1.021, 2.878, 5.364], [1.15, 9.013, 8.524], [5.585, 2.964, 12.605], [6.312, 6.507, 9.382], [2.187, 6.271, 8.017], [0.285, 4.149, 11.894], [4.057, 2.82, 13.072], [5.723, 0.973, 8.304], [9.354, 8.419, 9.905], [2.732, 10.391, 10.311], [6.803, 7.678, 8.377], [1.872, 5.429, 5.551], [10.202, 9.527, 9.008], [5.679, 7.827, 7.208], [3.546, 1.376, 12.501], [5.149, 3.364, 6.277], [10.038, 2.383, 5.884], [9.385, 9.998, 7.727], [8.171, 4.303, 7.705], [5.798, 0.552, 6.722], [4.111, 2.08, 10.034], [9.48, 3.697, 8.453], [8.848, 3.365, 5.344], [9.813, 1.731, 12.117], [4.233, 8.568, 7.013], [7.913, 8.842, 10.581], [9.273, 3.127, 9.926], [7.244, 10.468, 6.343], [8.555, 5.945, 5.573], [9.135, 7.288, 6.293], [1.722, 2.268, 10.889], [5.364, 2.358, 9.084], [8.223, 7.359, 7.652], [0.26, 7.228, 6.47], [1.817, 6.752, 6.506], [8.934, 8.699, 5.491], [9.721, 0.229, 11.6], [0.966, 1.249, 24.22], [5.155, 4.885, 18.225], [3.561, 2.999, 23.135], [7.319, 0.314, 15.839], [8.809, 6.499, 23.112], [9.365, 10.09, 20.859], [2.444, 4.748, 22.84], [3.562, 6.865, 20.953], [7.689, 4.75, 22.827], [5.238, 1.417, 20.414], [4.932, 3.003, 24.609], [7.374, 9.993, 24.645], [6.226, 1.247, 24.231], [9.106, 2.996, 21.034], [3.562, 6.501, 23.132], [2.879, 2.946, 19.12], [8.807, 9.999, 23.111], [2.118, 2.996, 24.656], [0.855, 6.347, 20.15], [8.931, 6.49, 20.934], [3.852, 9.957, 20.95], [6.226, 4.749, 24.229], [10.176, 2.998, 24.587], [0.97, 4.746, 24.222], [8.449, 0.403, 14.206], [1.641, 0.745, 20.059], [3.637, 2.592, 21.008], [4.971, 1.255, 22.65], [4.971, 8.249, 22.648], [7.375, 6.499, 24.643], [2.117, 6.499, 24.649], [6.675, 7.085, 17.212], [7.69, 8.248, 22.824], [10.218, 1.252, 22.63], [7.128, 1.648, 19.524], [0.226, 5.459, 15.206], [10.219, 8.253, 22.632], [8.806, 8.27, 19.032], [9.388, 10.433, 16.577], [6.228, 8.246, 24.227], [10.269, 4.687, 20.59], [7.374, 3.0, 24.645], [0.97, 8.25, 24.22], [8.217, 5.35, 14.9], [3.559, 10.002, 23.132], [4.93, 10.002, 24.604], [0.466, 8.291, 15.049], [2.116, 10.0, 24.653], [5.109, 8.083, 20.532], [7.277, 2.072, 16.656], [7.847, 10.219, 19.118], [7.064, 4.604, 17.997], [10.177, 6.5, 24.586], [4.93, 6.5, 24.608], [1.093, 3.261, 20.208], [7.968, 6.36, 18.761], [8.302, 8.541, 15.152], [1.805, 6.846, 15.215], [6.331, 9.794, 20.346], [10.15, 8.142, 20.528], [8.807, 3.0, 23.112], [10.393, 1.493, 20.562], [2.443, 1.251, 22.837], [10.218, 4.747, 22.634], [1.786, 10.097, 17.565], [2.445, 8.253, 22.839], [4.969, 4.754, 22.649], [1.455, 8.636, 19.778], [10.174, 10.005, 24.586], [7.69, 1.248, 22.834], [3.852, 8.324, 18.861], [8.156, 2.94, 18.136], [3.777, 3.445, 17.15], [9.99, 9.853, 14.609], [2.459, 6.901, 13.24], [3.35, 8.252, 15.568], [2.432, 6.853, 19.162], [9.188, 4.7, 18.988], [0.798, 0.722, 15.162], [3.924, 4.129, 15.774], [9.6, 1.336, 18.651], [2.771, 4.981, 15.345], [3.155, 5.066, 19.042], [2.811, 10.028, 19.243], [5.501, 10.326, 15.008], [5.162, 5.005, 16.076], [7.385, 7.015, 15.529], [9.066, 6.298, 16.889], [6.073, 6.499, 19.639], [1.466, 2.362, 17.69], [4.134, 2.993, 14.71], [3.987, 1.018, 18.824], [5.88, 7.402, 14.397], [0.57, 0.882, 17.025], [4.63, 8.818, 14.428], [9.438, 5.12, 15.899], [6.886, 9.858, 17.532], [1.914, 6.866, 17.403], [9.404, 3.747, 16.534], [5.126, 3.272, 19.279]]}, "structure_after_r2SCAN": {"cell_angstrom": [10.5, 10.5, 30.0], "elements": "O O O O O Si Si O O O O O O O Si O O Si O O O Si Si Si Si O O Si O O O Si O Si O O O O O O O Si O O O Si O Si O O Si Si O O Si O Si O O Si Si O O O Si O Si O O Si O Si Hf Hf Hf Hf Hf O O O O Hf O O Hf O Hf Hf Hf O O O O Hf O Hf O O O O O O O O O O O O O O O Hf Hf O Hf O Hf O O O Hf O Hf O O O O Hf O Hf O Hf Hf Hf O O O O O O O O O Hf O Ta O O Ta O O P O O O Ta O O Ta O O O O O O Ta Ta P O O O O", "tags": "1110111100111110000111101000101100000110110110000100000100101100011000012121212121222121221112221112222122112112122122121111221111112122122122111111111111111111111111111111", "positions_angstrom": [[3.812, 8.958, 12.663], [2.269, 7.903, 10.668], [2.197, 4.713, 10.121], [6.349, 4.383, 5.826], [6.917, 9.016, 9.283], [3.199, 7.582, 11.954], [1.788, 3.788, 11.383], [4.548, 6.955, 11.31], [3.03, 7.819, 6.178], [0.044, 4.913, 8.556], [10.397, 0.214, 10.092], [8.105, 3.558, 12.156], [8.157, 10.22, 11.353], [6.311, 5.199, 11.619], [3.003, 1.292, 10.897], [4.617, 9.996, 6.346], [5.6, 1.878, 5.832], [1.66, 4.864, 8.612], [2.139, 3.711, 7.58], [2.992, 3.87, 12.476], [7.177, 7.714, 11.499], [6.614, 3.636, 11.564], [2.473, 8.992, 9.488], [7.954, 4.515, 6.09], [6.071, 6.615, 10.957], [3.749, 8.804, 8.527], [10.024, 2.492, 7.512], [2.183, 3.877, 5.959], [6.47, 2.976, 10.08], [4.959, 3.397, 7.905], [10.437, 9.728, 12.634], [9.518, 3.155, 11.523], [3.728, 3.622, 5.529], [8.817, 10.15, 6.226], [9.662, 0.844, 5.494], [1.021, 2.878, 5.364], [1.15, 9.013, 8.524], [5.569, 2.94, 12.571], [6.34, 6.483, 9.362], [2.187, 6.271, 8.017], [0.279, 4.128, 11.889], [4.046, 2.752, 13.023], [5.723, 0.973, 8.304], [9.354, 8.419, 9.905], [2.699, 10.369, 10.292], [6.803, 7.678, 8.377], [1.872, 5.429, 5.551], [10.202, 9.527, 9.008], [5.679, 7.827, 7.208], [3.532, 1.318, 12.456], [5.149, 3.364, 6.277], [10.038, 2.383, 5.884], [9.385, 9.998, 7.727], [8.171, 4.303, 7.705], [5.798, 0.552, 6.722], [4.088, 2.068, 10.006], [9.48, 3.697, 8.453], [8.848, 3.365, 5.344], [9.823, 1.705, 12.123], [4.233, 8.568, 7.013], [7.909, 8.839, 10.566], [9.273, 3.114, 9.923], [7.244, 10.468, 6.343], [8.555, 5.945, 5.573], [9.135, 7.288, 6.293], [1.703, 2.252, 10.857], [5.354, 2.352, 9.077], [8.223, 7.359, 7.652], [0.26, 7.228, 6.47], [1.817, 6.752, 6.506], [8.934, 8.699, 5.491], [9.71, 0.216, 11.57], [0.996, 1.079, 24.081], [5.172, 4.731, 18.167], [3.591, 2.829, 22.996], [7.283, 0.158, 15.72], [8.839, 6.329, 22.973], [9.382, 9.927, 20.729], [2.474, 4.578, 22.701], [3.592, 6.706, 20.825], [7.719, 4.58, 22.689], [5.258, 1.263, 20.267], [4.961, 2.833, 24.47], [7.404, 9.824, 24.506], [6.256, 1.078, 24.093], [9.118, 2.834, 20.891], [3.592, 6.331, 22.994], [2.872, 2.788, 19.004], [8.837, 9.829, 22.972], [2.148, 2.827, 24.518], [0.857, 6.192, 20.026], [8.951, 6.321, 20.8], [3.869, 9.788, 20.809], [6.256, 4.579, 24.09], [10.206, 2.829, 24.448], [1.0, 4.577, 24.083], [8.421, 0.226, 14.098], [1.671, 0.6, 19.934], [3.651, 2.418, 20.875], [5.001, 1.085, 22.511], [5.001, 8.079, 22.51], [7.405, 6.329, 24.504], [2.146, 6.33, 24.51], [6.707, 6.949, 17.088], [7.72, 8.078, 22.686], [10.248, 1.082, 22.492], [7.137, 1.483, 19.37], [0.257, 5.295, 15.087], [10.249, 8.083, 22.493], [8.824, 8.11, 18.9], [9.398, 10.278, 16.476], [6.257, 8.077, 24.088], [10.271, 4.527, 20.45], [7.404, 2.83, 24.506], [1.0, 8.08, 24.081], [8.252, 5.223, 14.727], [3.589, 9.832, 22.993], [4.96, 9.832, 24.465], [0.439, 8.132, 14.92], [2.145, 9.83, 24.514], [5.125, 7.932, 20.39], [7.284, 1.914, 16.531], [7.872, 10.052, 18.981], [7.066, 4.434, 17.9], [10.207, 6.33, 24.448], [4.96, 6.331, 24.47], [1.097, 3.1, 20.09], [7.991, 6.204, 18.609], [8.288, 8.387, 15.045], [1.808, 6.725, 15.124], [6.361, 9.614, 20.206], [10.167, 7.98, 20.395], [8.837, 2.83, 22.973], [10.416, 1.335, 20.434], [2.473, 1.082, 22.698], [10.248, 4.578, 22.495], [1.796, 9.935, 17.439], [2.475, 8.083, 22.7], [4.999, 4.584, 22.51], [1.475, 8.481, 19.67], [10.204, 9.835, 24.447], [7.72, 1.079, 22.695], [3.858, 8.16, 18.73], [8.174, 2.789, 17.996], [3.76, 3.326, 17.068], [9.982, 9.711, 14.51], [2.493, 6.803, 13.165], [3.318, 8.137, 15.508], [2.442, 6.692, 19.051], [9.225, 4.544, 18.831], [0.793, 0.584, 15.052], [3.945, 4.01, 15.703], [9.613, 1.176, 18.535], [2.832, 4.896, 15.254], [3.155, 4.904, 18.964], [2.826, 9.874, 19.105], [5.454, 10.218, 14.925], [5.206, 4.846, 16.009], [7.37, 6.857, 15.387], [9.067, 6.13, 16.748], [6.087, 6.338, 19.499], [1.453, 2.217, 17.566], [4.12, 2.862, 14.661], [3.998, 0.862, 18.684], [5.834, 7.294, 14.314], [0.577, 0.725, 16.914], [4.586, 8.709, 14.351], [9.446, 4.971, 15.743], [6.888, 9.697, 17.41], [1.899, 6.704, 17.301], [9.385, 3.592, 16.367], [5.137, 3.105, 19.176]]}, "run_times": ["melt and quench of 2 cells with the learned potential PET-MAD, 64 runs (172 atoms): 3,131 to 8,071 s each on 4 vCPUs (AMD EPYC).", "r²SCAN relaxation, 128 runs (172 atoms): 114 to 1,486 s each on 16 vCPUs (AMD EPYC, Intel Xeon).", "HSE06 single point, 4 runs (172 atoms): 612 to 1,026 s each on 16 vCPUs (AMD EPYC, Intel Xeon)."]}